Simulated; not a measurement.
{"formula": "Ba2Ni2In3", "space_group": "C2/m", "property": "electric field gradients and quadrupole couplings", "method": {"name": "r²SCAN", "program": "our DFT code", "known_error": "In our tests on 74 crystals, 83 quadrupole couplings of various elements lay typically 10% from the measured ones, and within 25% four times in five, though small ones can be far off."}, "notes": ["The gradients are for atoms at rest. Vzz is the tensor's principal value of largest size. A coupling is the size of eQVzz/h, for the isotope's tabulated quadrupole moment Q (Stone, IAEA, INDC(NDS)-0833, 2021). A site's number counts its element's sites in the structure's order.", "Spin–orbit coupling is left out, which can move the gradients at and beside In. In our tests it moved some heavy elements' by next to nothing, and Bi's in Bi₂Se₃ by over half.", "The gradient at Ni is less sure than the known error says. In our repeats of gradients over 0.3 × 10²¹ V/m² that passed our other checks, our DFT code's and VASP's sizes differed by over a quarter at 17 of 48 sites of Ni and 12 of 44 of Ir, against 4% of all others."], "caution": "Some of these results are doubtful; see the notes after them.", "values": {"sites": {"Ba": {"Vzz_1e21_V_per_m2": -16.7, "asymmetry": 0.63, "isotope": "137Ba", "quadrupole_coupling_size_MHz": 95.1, "highest_NQR_line_MHz": 50.6}, "Ni": {"Vzz_1e21_V_per_m2": 2.23, "asymmetry": 0.54, "isotope": "61Ni", "quadrupole_coupling_size_MHz": 8.73, "highest_NQR_line_MHz": 4.57}, "In1": {"Vzz_1e21_V_per_m2": -15.8, "asymmetry": 0.78, "Vzz_axis": "along b", "isotope": "115In", "quadrupole_coupling_size_MHz": 295, "highest_NQR_line_MHz": 46.7}, "In2": {"Vzz_1e21_V_per_m2": 6.84, "asymmetry": 0.53, "Vzz_axis": "at 74° to its shortest bond (to Ni)", "isotope": "115In", "quadrupole_coupling_size_MHz": 128, "highest_NQR_line_MHz": 20.8}}}, "structure": {"cell": {"a": 11.989, "b": 4.4, "c": 8.098, "beta": 122.4}, "sites": [["Ba", "4i", 0.3656, 0, 0.2316], ["Ni", "4i", 0.3836, 0, 0.803], ["In", "2a", 0, 0, 0], ["In", "4i", 0.1546, 0, 0.4407]], "relaxed_in": "r²SCAN", "starting_structure": "a calculated one from the Alexandria database"}, "ground_state": {"method": "r²SCAN", "program": "our DFT code", "energy_above_hull_meV_per_atom": 147, "magnetic_order": "none"}, "notes_on_the_results": {"notes": ["By Löwdin's projections, In1's p orbital along the axis of Vzz holds 0.94 electrons, and the two across it 0.74 each on average; In2's p orbital along the axis of Vzz holds 0.70 electrons, and the two across it 0.76 each on average. These counts move charge from anions to cations, so they compare only between sites with like neighbours, and to about 0.03 electron. In our tests an imbalance of under 0.2 electron followed the gradient poorly.", "At Ba and Ni, a coarser mesh of k-points may change the gradient by up to a quarter, or by 0.04 × 10²¹ V/m² where it is small."]}, "run_times": {"this_property": ["Our DFT code, r²SCAN single point with electric field gradients, 2 runs (7 atoms): 19 s (1,080 k-points) and 44 s (2,304 k-points) on 16 vCPUs (AMD EPYC).", "Our DFT code, r²SCAN single point (7 atoms, 450 k-points): 35 s on 4 vCPUs (AMD EPYC).", "Together these used 19 vCPU-minutes."]}}